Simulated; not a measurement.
{"series": "Zr(CH3O)(MeCp)2* → Zr(MeCp)2* + CH3O* (MeCp is methylcyclopentadienyl, C6H7), on the clean faces of conductors", "what_changes": "the face", "about": "These values are gathered from the members' own records, and the series may have further members that aren't given here. A pair of members is compared in the methods that have both. The methods disagree on it if two put it in opposite orders, each by more than any stated margin, and it's otherwise too close to tell if one is within that margin. Signs are counted likewise. A percentage is null where the mean size is within the margin. Agreement between methods doesn't show that they're right.", "quantities": [{"quantity": "the reaction's energy, in eV", "methods_and_checks": ["Plane-wave PAW DFT. rev-vdW-DF2 made the structures and vibrations, from starts that learned potentials proposed, and r²SCAN+rVV10, optB88-vdW and RPBE are single points on those structures. optB88-vdW is close kin to rev-vdW-DF2, so their agreement shows little, and RPBE has no dispersion, so it binds large fragments too weakly. A star marks what is adsorbed. Each fragment is alone in its cell on a clean face, where a film that grows is crowded and rough. Energies are electronic, with no zero-point energy unless they say so. Against 9 binding energies of H, O and small molecules on Ru, Rh and Ir, derived from measurements, the mean absolute error was 0.33 eV (29% of the mean size) in rev-vdW-DF2, 0.49 (43%) in r²SCAN+rVV10, 0.33 (29%) in optB88-vdW and 0.29 (25%) in RPBE. In rev-vdW-DF2, all of them were too strong. RPBE's error is mostly that of NH₃ and two alkanes, which it binds too weakly or not at all. In rev-vdW-DF2, 7 differences between them of over 0.2 eV (0.61 on average) were 25% off, and 100% had the right sign. So rev-vdW-DF2 missed our pass mark (0.2 eV and 25%, with differences under 50% off and 85% right in sign). Trends between faces are barely tested. No measured case had a halogen, a precursor or a large ligand, or was on Mo or a compound. In all 26 whole reactions that were checked against tabulated enthalpies (of metal halides, carbonyls and RuO₄), all four methods put the way from the gaseous precursor to the film too far uphill, by a mean 1.6 to 1.9 eV a molecule (47% to 57% of the mean size). Their spread doesn't show this error, and how it's shared among the steps is unknown."], "members": [{"member": "D0₂₃-ZrAl₃(110)", "rev-vdW-DF2": 0.06, "r²SCAN+rVV10": 0.01, "optB88-vdW": 0.21, "RPBE": 0.22}, {"member": "ZrSi₂(021)", "rev-vdW-DF2": -0.6, "r²SCAN+rVV10": -0.65, "optB88-vdW": -0.52, "RPBE": -0.56}], "agreement": {"margin": 0.05, "all methods but RPBE": {"on_each_member's_sign": {"agree": 1, "disagree": 0, "too_close_to_tell": 1}, "on_each_pair's_order": {"agree": 1, "disagree": 0}}, "all methods": {"on_each_member's_sign": {"agree": 1, "disagree": 0, "too_close_to_tell": 1}, "on_each_pair's_order": {"agree": 1, "disagree": 0}}, "r²SCAN+rVV10 against rev-vdW-DF2": {"on_each_member's_sign": {"agree": 1, "disagree": 0, "too_close_to_tell": 1}, "on_each_pair's_order": {"agree": 1, "disagree": 0}, "mean_difference": -0.05, "mean_absolute_difference_as_percent_of_the_mean_size": 15.2, "mean_absolute_difference_in_changes_between_members_as_percent_of_their_mean_size": 0.0}, "optB88-vdW against rev-vdW-DF2": {"on_each_member's_sign": {"agree": 2, "disagree": 0}, "on_each_pair's_order": {"agree": 1, "disagree": 0}, "mean_difference": 0.115, "mean_absolute_difference_as_percent_of_the_mean_size": 34.8, "mean_absolute_difference_in_changes_between_members_as_percent_of_their_mean_size": 10.6}, "RPBE against rev-vdW-DF2": {"on_each_member's_sign": {"agree": 2, "disagree": 0}, "on_each_pair's_order": {"agree": 1, "disagree": 0}, "mean_difference": 0.1, "mean_absolute_difference_as_percent_of_the_mean_size": 30.3, "mean_absolute_difference_in_changes_between_members_as_percent_of_their_mean_size": 18.2}}}, {"quantity": "the barrier, as the rise from the reactants to the highest of them, the top and the products, in eV", "methods_and_checks": ["Plane-wave PAW DFT. rev-vdW-DF2 made the structures and vibrations, from starts that learned potentials proposed, and r²SCAN+rVV10, optB88-vdW and RPBE are single points on those structures. optB88-vdW is close kin to rev-vdW-DF2, so their agreement shows little, and RPBE has no dispersion, so it binds large fragments too weakly. A star marks what is adsorbed. Each fragment is alone in its cell on a clean face, where a film that grows is crowded and rough. Energies are electronic, with no zero-point energy unless they say so. Against 15 barriers of small molecules on Ru, Rh, Ir and NiAl, derived from measurements (three are those of functionals that match molecular beams, one of them RPBE), the mean absolute error was 0.41 eV (46% of the mean size) in rev-vdW-DF2, 0.50 (55%) in r²SCAN+rVV10, 0.35 (39%) in optB88-vdW and 0.16 (18%) in RPBE. On average rev-vdW-DF2 put the 7 from the gas 0.56 eV (77%) too low, the 5 splittings on the surface 0.29 eV (31%) too low and the 3 recombinations 0.28 eV (22%) too high. In rev-vdW-DF2, 29 differences between them of over 0.2 eV (0.87 on average) were 58% off, and 86% had the right sign. So rev-vdW-DF2 missed our pass mark (0.2 eV and 25%, with differences under 50% off and 85% right in sign). RPBE met it. Trends between faces are barely tested. No measured case had a halogen, a precursor or a large ligand, or was on Mo or a silicide. In all 26 whole reactions that were checked against tabulated enthalpies (of metal halides, carbonyls and RuO₄), all four methods put the way from the gaseous precursor to the film too far uphill, by a mean 1.6 to 1.9 eV a molecule (47% to 57% of the mean size). Their spread doesn't show this error, and how it's shared among the steps is unknown."], "members": [{"member": "D0₂₃-ZrAl₃(110)", "rev-vdW-DF2": 1.25, "r²SCAN+rVV10": 1.32, "optB88-vdW": 1.35, "RPBE": 1.55}, {"member": "ZrSi₂(021)", "note": "On the lowest proposed path DFT found no saddle, and its start relaxed straight to the products. ", "r²SCAN+rVV10": 0.95, "optB88-vdW": 0.9, "RPBE": 1.05}]}]}